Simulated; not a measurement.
{"material": "amorphous SiO₂/largely crystalline HfO₂ with an oxide layer of 75% Ce and 25% Ta", "family": "dipole layers between amorphous silica and largely crystalline hafnia", "design": {"dopant": "Ce", "codopant": "Ta", "share": 25}, "added_cations_1e14_per_cm2": {"Ce": 5.44, "Ta": 1.81}, "method": "Learned potentials made this structure. NEP89 quenched the two films, and PET-MAD relaxed them, and then, with every mass set to 25 u, melted the middle of the stack at 5000 K, held it at 3200 K for 4.5 ps, cooled it to 1400 K in 9 ps and then to 100 K, and relaxed it. r²SCAN at 500 eV (PAW, Γ point, dipole correction) then relaxed it for up to 12 steps, towards 0.12 eV/Å. Atoms tagged 0 stayed where the potentials put them, and those tagged 2 moved as one body. The undoped stacks' and crystalline oxides' values were calculated beforehand in the DFT code, with the same PAW files. A threshold shift is the vacuum step of a blank, which is the same stack with a layer of HfO₂, less this stack's.", "check_against_measurements": "This method missed its check: for six elements, differences between mean shifts were 0.32 V off, where 0.25 was allowed and predicting no change gives 0.44. That supports a large change's direction, and not its size. The other quantities are unchecked. No measured shift was compared for Ce.", "limits": "There is no silicon channel, gate metal or fixed charge, and the layer was put at the interface by hand. The potentials have no explicit long-range electrostatics. PET-MAD's energies favour large dipoles more than r²SCAN's do, so it probably exaggerates differences between layers. The slab's free faces can set its gap. The melt's height is fixed by an assumed volume for each oxide, which the added thickness mostly repeats.", "note": "This is one small glass. Its step scatters from glass to glass by 0.6 to 1.2 V, depending on the layer, so only the mean of many is a prediction. A state's shares are as the DFT code divides it among the atoms, and another division would give other shares.", "zero_of_the_shifts": "The blank only adds HfO₂ to HfO₂, which should shift nothing, yet its vacuum step lies 0.26 ± 0.05 V from that of the stack with no layer, for an unknown cause. So the zero of these shifts is unsure by about that much, and those from the blank were mostly more negative than the measured ones.", "threshold_shift_of_all_cells_V": {"mean": -0.373, "standard_error": 0.055, "cells": 120, "mean_from_the_stack_with_no_layer": -0.098}, "r2SCAN": {"vacuum_step_hafnia_less_silica_eV": -1.127, "slab_gap_eV": 1.465, "highest_filled_state_shares": {"Si": 0.0, "O": 0.73, "Hf": 0.01, "Ce": 0.25, "Ta": 0.0}, "lowest_empty_state_shares": {"Si": 0.0, "O": 0.04, "Hf": 0.0, "Ce": 0.95, "Ta": 0.0}, "threshold_shift_V": 0.166, "largest_force_left_eV_per_angstrom": 0.503, "dopants": {"Ce": {"effective_coordination_number": 4.76, "oxygen_bond_angstrom": 2.185, "share_of_its_oxygens_on_Si": 0.15, "share_of_its_oxygens_on_Hf": 0.67}, "Ta": {"effective_coordination_number": 4.98, "oxygen_bond_angstrom": 1.929, "share_of_its_oxygens_on_Si": 0.27, "share_of_its_oxygens_on_Hf": 0.45}}, "Si_O_Si_bridges": 45, "oxygens_on_one_Si": 6, "O_O_bonds": 0}, "structure_from_the_learned_potentials": {"cell_angstrom": [10.5, 10.5, 30.0], "elements": "Si O Si O O Si Si O Si O O O O Si O Si O O O O Si O Si O O Si Si Si O O O O Si O O Si O O O Si O O O Si O Si O O O O O O O Si Si O O O O O O O Si Si Si O Si O O Si O O Hf Hf Hf Hf Hf O O O Hf Hf O Hf Hf O O O O O O Hf O O O O O O Hf Hf O Hf O O O O O O Hf O O O Hf O Hf O Hf Hf O O O O O Hf O Hf O O O O O Hf Hf O Hf Hf O O O O O O O O O O O O O Ce O Ta Ce O O Ce Ce O O O O O O Ce O O O Ta Ce", "tags": "1111001010010000000001011110000101010010101000101011001100011111111100112221222221112211211212121111121211121212221211212212121212211221211121221111111111111111111111111", "positions_angstrom": [[7.306, 4.839, 9.341], [5.472, 1.946, 11.924], [1.474, 1.731, 11.545], [10.467, 9.423, 10.528], [0.617, 8.298, 5.928], [5.634, 7.336, 8.608], [5.67, 3.552, 11.765], [6.863, 6.361, 9.058], [8.954, 9.512, 11.088], [8.092, 10.269, 8.004], [0.619, 5.64, 6.063], [4.843, 7.85, 9.902], [3.835, 1.949, 5.437], [0.667, 4.243, 6.894], [4.625, 6.351, 7.782], [8.202, 0.136, 6.41], [4.425, 3.103, 7.679], [7.179, 9.641, 5.598], [0.771, 4.534, 8.492], [8.822, 2.155, 8.638], [4.677, 1.736, 8.517], [6.374, 3.934, 10.324], [8.435, 2.931, 7.271], [2.542, 9.274, 9.854], [6.512, 3.925, 13.09], [2.663, 4.617, 11.539], [4.25, 1.093, 11.33], [1.352, 7.004, 6.524], [7.817, 1.752, 6.287], [5.42, 7.312, 5.436], [9.778, 3.491, 6.571], [8.399, 7.995, 10.814], [3.579, 0.453, 6.08], [0.277, 1.397, 12.575], [2.006, 3.444, 6.461], [3.827, 8.787, 10.731], [9.753, 10.49, 5.929], [1.272, 7.04, 8.157], [3.301, 8.068, 12.069], [5.799, 8.831, 6.002], [4.736, 10.078, 11.127], [2.869, 7.014, 5.975], [2.853, 1.097, 12.15], [7.788, 0.97, 9.052], [6.238, 1.427, 8.841], [0.658, 9.84, 6.425], [8.572, 5.226, 10.327], [2.009, 0.063, 5.871], [0.178, 6.598, 10.249], [0.725, 9.852, 8.034], [8.091, 0.252, 10.461], [9.855, 8.469, 16.643], [3.978, 0.544, 7.658], [3.627, 3.347, 6.283], [9.252, 6.585, 10.951], [1.202, 1.082, 10.072], [5.976, 8.555, 7.595], [4.214, 4.76, 5.684], [7.401, 4.099, 7.794], [2.191, 5.345, 12.911], [8.28, 1.942, 13.276], [3.906, 1.826, 9.916], [7.738, 3.305, 13.985], [1.214, 5.887, 9.282], [9.479, 0.844, 13.368], [4.229, 4.272, 11.729], [1.132, 10.027, 9.588], [8.081, 7.768, 14.233], [4.566, 9.791, 5.52], [4.319, 6.324, 6.18], [1.697, 3.319, 11.377], [2.505, 5.526, 10.191], [6.709, 4.421, 23.032], [9.296, 2.668, 24.131], [4.046, 9.67, 24.123], [2.413, 4.426, 19.046], [9.298, 9.668, 24.128], [8.149, 0.922, 24.556], [5.3, 6.169, 22.548], [2.578, 6.17, 22.743], [1.462, 4.421, 23.035], [5.127, 6.121, 20.418], [9.707, 6.569, 12.497], [10.281, 2.835, 20.427], [9.295, 6.167, 24.13], [5.34, 4.424, 24.507], [9.165, 7.792, 20.769], [1.217, 4.431, 20.836], [0.089, 7.923, 24.497], [6.226, 6.28, 18.678], [3.3, 9.758, 19.062], [1.462, 7.921, 23.027], [1.506, 9.158, 14.837], [8.148, 4.421, 24.559], [0.635, 2.894, 15.354], [0.089, 4.416, 24.504], [9.036, 6.345, 18.638], [0.991, 0.844, 20.724], [2.44, 7.881, 19.258], [2.417, 1.114, 19.148], [3.869, 1.083, 20.656], [6.711, 7.916, 23.028], [6.322, 4.453, 20.932], [2.575, 2.673, 22.747], [6.44, 1.015, 20.855], [3.601, 2.718, 18.75], [3.687, 6.259, 18.64], [0.051, 2.663, 22.549], [5.117, 2.811, 20.369], [7.83, 6.167, 22.737], [6.438, 7.872, 20.879], [5.296, 2.679, 22.547], [6.712, 0.921, 23.029], [2.575, 9.672, 22.735], [10.337, 9.453, 20.483], [5.338, 0.922, 24.496], [7.383, 0.925, 18.951], [4.869, 9.763, 20.468], [8.149, 7.914, 24.556], [9.133, 4.399, 20.554], [7.824, 2.673, 22.742], [2.899, 7.925, 24.554], [0.424, 6.284, 15.121], [4.046, 2.672, 24.133], [1.236, 7.893, 20.948], [1.46, 0.921, 23.029], [9.125, 1.903, 19.105], [2.899, 0.919, 24.554], [3.76, 2.831, 14.651], [0.048, 9.672, 22.543], [5.34, 7.921, 24.5], [4.717, 6.81, 16.847], [10.41, 5.802, 17.162], [2.898, 4.424, 24.564], [4.047, 6.171, 24.133], [10.153, 6.072, 20.47], [5.298, 9.667, 22.54], [3.951, 7.882, 20.638], [9.623, 0.431, 14.932], [9.559, 4.051, 17.453], [0.054, 6.166, 22.55], [1.097, 2.775, 18.874], [0.089, 0.916, 24.503], [7.822, 9.668, 22.746], [7.928, 0.416, 17.031], [7.582, 3.106, 15.587], [1.041, 6.198, 18.942], [3.629, 6.596, 15.132], [8.983, 9.943, 12.66], [7.622, 8.0, 19.055], [2.474, 8.046, 17.127], [9.187, 6.227, 14.319], [7.228, 4.448, 17.398], [5.45, 5.051, 16.455], [8.506, 5.927, 16.107], [2.584, 4.129, 15.082], [2.261, 7.432, 13.772], [1.429, 0.559, 17.229], [0.77, 9.096, 18.773], [6.228, 8.125, 16.594], [6.095, 9.755, 18.911], [6.366, 2.703, 18.714], [8.861, 4.464, 13.795], [10.026, 2.028, 16.701], [3.865, 4.5, 20.505], [8.64, 9.932, 19.613], [1.817, 4.791, 17.069], [1.097, 9.257, 16.668], [7.912, 9.289, 15.67]]}, "structure_after_r2SCAN": {"cell_angstrom": [10.5, 10.5, 30.0], "elements": "Si O Si O O Si Si O Si O O O O Si O Si O O O O Si O Si O O Si Si Si O O O O Si O O Si O O O Si O O O Si O Si O O O O O O O Si Si O O O O O O O Si Si Si O Si O O Si O O Hf Hf Hf Hf Hf O O O Hf Hf O Hf Hf O O O O O O Hf O O O O O O Hf Hf O Hf O O O O O O Hf O O O Hf O Hf O Hf Hf O O O O O Hf O Hf O O O O O Hf Hf O Hf Hf O O O O O O O O O O O O O Ce O Ta Ce O O Ce Ce O O O O O O Ce O O O Ta Ce", "tags": "1111001010010000000001011110000101010010101000101011001100011111111100112221222221112211211212121111121211121212221211212212121212211221211121221111111111111111111111111", "positions_angstrom": [[7.293, 4.831, 9.333], [5.476, 1.904, 11.899], [1.468, 1.746, 11.512], [10.475, 9.455, 10.545], [0.617, 8.298, 5.928], [5.634, 7.336, 8.608], [5.651, 3.516, 11.783], [6.863, 6.361, 9.058], [8.95, 9.524, 11.066], [8.092, 10.269, 8.004], [0.619, 5.64, 6.063], [4.829, 7.847, 9.899], [3.835, 1.949, 5.437], [0.667, 4.243, 6.894], [4.625, 6.351, 7.782], [8.202, 0.136, 6.41], [4.425, 3.103, 7.679], [7.179, 9.641, 5.598], [0.771, 4.534, 8.492], [8.822, 2.155, 8.638], [4.677, 1.736, 8.517], [6.383, 3.946, 10.367], [8.435, 2.931, 7.271], [2.534, 9.266, 9.858], [6.429, 3.827, 13.164], [2.651, 4.634, 11.544], [4.233, 1.071, 11.322], [1.352, 7.004, 6.524], [7.817, 1.752, 6.287], [5.42, 7.312, 5.436], [9.778, 3.491, 6.571], [8.374, 8.051, 10.655], [3.579, 0.453, 6.08], [0.256, 1.377, 12.514], [2.006, 3.444, 6.461], [3.796, 8.75, 10.754], [9.753, 10.49, 5.929], [1.272, 7.04, 8.157], [3.246, 8.027, 12.077], [5.799, 8.831, 6.002], [4.697, 10.045, 11.169], [2.869, 7.014, 5.975], [2.838, 1.123, 12.141], [7.788, 0.97, 9.052], [6.238, 1.427, 8.841], [0.658, 9.84, 6.425], [8.595, 5.224, 10.25], [2.009, 0.063, 5.871], [0.181, 6.611, 10.235], [0.725, 9.852, 8.034], [8.101, 0.288, 10.474], [9.327, 8.614, 16.308], [3.978, 0.544, 7.658], [3.627, 3.347, 6.283], [9.211, 6.628, 10.838], [1.216, 1.098, 10.039], [5.976, 8.555, 7.595], [4.214, 4.76, 5.684], [7.401, 4.099, 7.794], [2.188, 5.363, 12.914], [8.286, 1.879, 13.37], [3.9, 1.81, 9.911], [7.734, 3.294, 13.998], [1.215, 5.887, 9.279], [9.52, 0.809, 13.368], [4.206, 4.232, 11.749], [1.137, 10.034, 9.583], [7.596, 7.715, 13.989], [4.566, 9.791, 5.52], [4.319, 6.324, 6.18], [1.675, 3.339, 11.386], [2.508, 5.53, 10.192], [6.181, 4.597, 22.736], [8.769, 2.844, 23.834], [3.518, 9.846, 23.827], [1.962, 4.526, 18.759], [8.771, 9.844, 23.832], [7.622, 1.098, 24.26], [4.772, 6.345, 22.251], [2.05, 6.346, 22.447], [0.935, 4.597, 22.738], [4.688, 6.32, 20.127], [9.558, 6.672, 12.391], [9.797, 3.022, 20.111], [8.768, 6.343, 23.834], [4.812, 4.6, 24.211], [8.691, 8.02, 20.462], [0.679, 4.543, 20.558], [-0.438, 8.099, 24.2], [5.996, 6.412, 18.524], [2.931, 9.872, 18.646], [0.935, 8.098, 22.731], [1.358, 9.32, 14.581], [7.62, 4.597, 24.262], [0.532, 3.052, 15.064], [-0.439, 4.592, 24.208], [8.78, 6.673, 18.318], [0.485, 1.038, 20.451], [1.991, 8.063, 18.903], [1.983, 1.196, 18.873], [3.386, 1.176, 20.376], [6.184, 8.092, 22.732], [5.838, 4.608, 20.639], [2.048, 2.849, 22.45], [5.971, 1.194, 20.533], [3.158, 2.816, 18.466], [3.421, 6.53, 18.28], [-0.477, 2.839, 22.252], [4.649, 2.951, 20.072], [7.302, 6.343, 22.44], [5.936, 8.103, 20.577], [4.769, 2.855, 22.251], [6.185, 1.097, 22.732], [2.047, 9.848, 22.439], [9.904, 9.671, 20.194], [4.811, 1.098, 24.199], [6.902, 1.105, 18.582], [4.425, 9.874, 20.164], [7.622, 8.09, 24.26], [8.631, 4.621, 20.065], [7.297, 2.849, 22.446], [2.371, 8.101, 24.258], [0.148, 6.513, 14.819], [3.518, 2.848, 23.837], [0.763, 8.089, 20.617], [0.932, 1.097, 22.733], [8.575, 2.307, 18.614], [2.371, 1.095, 24.258], [3.726, 2.682, 14.7], [-0.48, 9.848, 22.247], [4.812, 8.097, 24.203], [4.79, 6.714, 16.715], [10.301, 6.238, 16.871], [2.371, 4.6, 24.268], [3.52, 6.348, 23.836], [9.726, 6.291, 20.16], [4.771, 9.843, 22.244], [3.436, 8.039, 20.353], [9.732, 0.382, 14.938], [9.576, 4.403, 17.333], [-0.473, 6.342, 22.254], [0.678, 2.86, 18.621], [-0.438, 1.092, 24.206], [7.294, 9.844, 22.45], [7.398, 0.363, 16.717], [7.715, 3.132, 15.607], [0.752, 6.323, 18.772], [3.545, 6.663, 15.115], [8.975, 9.913, 12.669], [7.241, 8.271, 18.745], [1.44, 7.931, 16.79], [8.871, 6.293, 14.142], [7.317, 4.59, 17.608], [5.612, 5.03, 16.356], [8.338, 5.979, 15.934], [2.585, 4.046, 14.98], [2.104, 7.465, 13.798], [1.082, 0.756, 16.93], [0.354, 9.421, 18.468], [6.13, 8.193, 16.464], [5.668, 9.924, 18.615], [5.914, 2.877, 18.455], [8.762, 4.488, 13.624], [9.878, 2.39, 16.495], [3.399, 4.7, 20.164], [8.25, 10.274, 19.34], [1.614, 4.966, 16.805], [0.507, 9.533, 16.259], [7.491, 9.429, 15.238]]}, "run_times": ["melt and quench of 2 cells with the learned potential PET-MAD, 64 runs (169 atoms): 2,068 to 5,326 s each on 4 vCPUs (AMD EPYC, Intel Xeon).", "r²SCAN relaxation, 127 runs (169 atoms): 461 to 5,617 s each on 16 vCPUs (AMD EPYC, Intel Xeon).", "HSE06 single point, 4 runs (169 atoms): 771 to 1,297 s each on 16 vCPUs (AMD EPYC, Intel Xeon)."]}